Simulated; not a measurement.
{"formula": "Mg2AtBr3", "space_group": "P-3m1", "property": "effective masses", "method": {"name": "r²SCAN+rVV10 without spin–orbit coupling or phonons, as the bare bands' conductivity masses, averaged over each edge's carriers at 300 K", "program": "The DFT code and BoltzTraP2 26.3.1", "known_error": "Without spin–orbit coupling, masses in compounds of Tl, Pb, Bi, Po or At can be far off, and in our tests on two lead chalcogenides were about four times the measured ones or more."}, "notes": ["A carrier's mass is the harmonic mean over directions.", "The distance to the next band is the least at one k-point, among the states within 0.1 eV of the edge.", "Spin–orbit coupling on its heavy atoms can change the masses markedly.", "The remaining notes are on the crystal's structure and ground state.", "Nearly all the compounds of At from which the hull is built are copies of like elements' compounds, so a missing competing phase is likelier than usual.", "Spin–orbit coupling, left out unless a result names it, is strong in At. In our r²SCAN tests it raised four astatides' formation energies by 0.2 eV per At atom, lowered KAtF₄'s by as much, and narrowed the astatides' gaps by up to 0.9 eV.", "The gap of a halide in r²SCAN+rVV10 is typically 25 to 35% too narrow, by our tests.", "With spin–orbit coupling a gap in r²SCAN+rVV10 is usually too narrow, so it needn't be nearer the real one than the gap without."], "caution": "Some of these results are doubtful; see the notes after them.", "values": {"electron_mass_mₑ": 0.27, "electron_masses_by_direction_mₑ": {"in the ab plane": 0.26, "along c": 0.29}, "electron_density_of_states_mass_mₑ": 0.26, "effective_density_of_conduction_states_at_300_K_per_cm3": 3.4e+18, "conduction_bottom_at": "Γ", "distance_to_the_next_conduction_band_eV": 0.66, "hole_mass_mₑ": 1.5, "hole_masses_by_direction_mₑ": {"in the ab plane": 1.1, "along c": 13}, "hole_density_of_states_mass_mₑ": 6.2, "effective_density_of_valence_states_at_300_K_per_cm3": 3.9e+20, "valence_top_at": "Γ", "distance_to_the_next_valence_band_eV": 0.0}, "structure": {"cell": {"a": 7.868, "c": 6.655}, "sites": [["Mg", "1a", 0, 0, 0], ["Mg", "3e", 0.5, 0, 0], ["At", "2d", "1/3", "2/3", 0.2856], ["Br", "6i", 0.1669, 0.8331, 0.7818]], "relaxed_in": "r²SCAN+rVV10", "starting_structure": "a guess, made by putting other elements into another crystal's structure, with its cell estimated from like compounds, by learned potentials and a fit to DFT's volumes"}, "ground_state": {"method": "r²SCAN+rVV10", "program": "dft", "energy_above_hull_meV_per_atom": 19, "magnetic_order": "none"}, "notes_on_the_results": {"notes": ["With spin–orbit coupling the valence top is at A, so the holes' masses may differ from these."]}, "run_times": {"this_property": ["r²SCAN+rVV10 single point with band energies, 3 runs (12 atoms, 36 k-points): from 28 s (bands at 3 k-points) to 39 s (bands at 27 k-points) on 4 vCPUs (Intel Xeon), summing to 1.7 min.", "r²SCAN+rVV10 single point with band energies, 4 runs (12 atoms, 36 k-points): from 20 s (bands at 160 k-points) to 44 s (bands at 320 k-points) on 16 vCPUs (Intel Xeon), summing to 2.3 min.", "BoltzTraP2, band interpolation and Boltzmann transport (12 atoms, 6 bands, 397 irreducible k-points): 29 s on 4 vCPUs (AMD EPYC).", "Together these used 45 vCPU-minutes."]}}